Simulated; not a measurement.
{"series": "A vacancy of O (3-fold in the interior), in a stack of monoclinic HfO₂(010) between TiN(001) electrodes, by its depth", "what_changes": "its depth", "about": "These values are gathered from the members' own records, and the series may have further members that aren't given here. A pair of members is compared in the methods that have both. The methods disagree on it if two put it in opposite orders, each by more than any stated margin, and it's otherwise too close to tell if one is within that margin. Signs are counted likewise. A percentage is null where the mean size is within the margin. Agreement between methods doesn't show that they're right.", "quantities": [{"quantity": "the formation energy at the electrode's Fermi level, with atoms from their elements, in eV", "methods_and_checks": ["Plane-wave PAW DFT, with waves that fade out about a cutoff of 510 eV and end at 561, a shifted 2×2×1 k-mesh and 0.2 eV of Gaussian smearing, extrapolated to none. The meta-GGA r²SCAN relaxed all the atoms, and so did the screened hybrid HSE06 for a defect that was put over 3.5 Å into the oxide. The other values, with the meta-GGA LAK's and the GGA PBEsol's, are single points on r²SCAN's structures. Each functional's last run had a search for lower electronic states, and a free spin unless a note says otherwise. A hybrid gives the oxide the widest gap of these, and is the least suited to the metal. Against 10 measured barriers for electrons, in stacks with stoichiometric interfaces, HSE06 was 1.34 eV off on average (42% of their size), mostly too low. That failed our check, as it did no better between like cases than predicting no change. Against 8 measured barriers for electrons, in stacks with oxidised interfaces, HSE06 was 0.80 eV off on average (25% of their size), mostly too low. That failed our check, as it did no better between like cases than predicting no change. A defect's shift of the barrier had the measured sign in 9 of 9 cases in HSE06, as a median over sites, though 7 of those medians were under 0.1 eV. No formation energy or size of a shift was checked. The cell is neutral, so any charge on the defect comes from the electrodes, whose Fermi level sets it. Every value is for this cell's 9.4 × 10¹³ defects per cm², with no correction to a lone defect. Inside the oxide that density favours smaller charges, lowers a positive defect's levels and raises a negative one's. No value has vibrations or temperature. The electrode has drawn O outwards, so that the oxide's outer layers are rebuilt and have O vacancies of their own. "], "members": [{"member": "2.0 Å from the electrode's outer plane at interface 1, where O126 had three Hf and one Ti", "note": "The clean oxide has filled states of its own in its gap, 0.6 eV under the Fermi level in r²SCAN.", "HSE06": 5.55, "LAK": 5.52, "r²SCAN": 5.74, "PBEsol": 5.48}, {"member": "4.3 Å from the electrode's outer plane at interface 1, in the monoclinic HfO₂, where O148 had three Hf", "note": "The barrier's shift is this form's, and not the defect's in general. In r²SCAN another form, in which no atom has left its site, is 0.28 eV higher, and at this cell's density shifts it by −0.04 eV instead of +0.22. The clean oxide has filled states of its own in its gap, 0.6 eV under the Fermi level in r²SCAN.", "HSE06": 5.98, "LAK": 6.17, "r²SCAN": 6.23}, {"member": "6.5 Å from the electrode's outer plane at interface 1, in the monoclinic HfO₂, where O164 had three Hf", "note": "Its charge state is 0 in HSE06, LAK and r²SCAN. The clean oxide has filled states of its own in its gap, 0.6 eV under the Fermi level in r²SCAN.", "HSE06": 6.3, "LAK": 6.5, "r²SCAN": 6.58}, {"member": "9.9 Å from the electrode's outer plane at interface 1, in the monoclinic HfO₂, where O198 had three Hf", "note": "Its charge state is 0 in HSE06, LAK and r²SCAN. The clean oxide has filled states of its own in its gap, 0.6 eV under the Fermi level in r²SCAN.", "HSE06": 6.54, "LAK": 6.72, "r²SCAN": 6.82}, {"member": "9.9 Å from the electrode's outer plane at interface 2, in the monoclinic HfO₂, where O212 had three Hf", "note": "Its charge state is 0 in HSE06, LAK and r²SCAN. The clean oxide has filled states of its own in its gap, 0.6 eV under the Fermi level in r²SCAN.", "HSE06": 6.52, "LAK": 6.7, "r²SCAN": 6.8}, {"member": "7.2 Å from the electrode's outer plane at interface 2, in the monoclinic HfO₂, where O234 had three Hf", "note": "Its charge state is 0 in HSE06, LAK and r²SCAN. The clean oxide has filled states of its own in its gap, 0.6 eV under the Fermi level in r²SCAN.", "HSE06": 6.6, "LAK": 6.79, "r²SCAN": 6.88}, {"member": "4.2 Å from the electrode's outer plane at interface 2, in the monoclinic HfO₂, where O271 had three Hf", "note": "In r²SCAN Hf275 has left its site, 3.3 Å from the electrode's outer plane at interface 2, in the monoclinic HfO₂, for a place 1.8 Å away and 2.3 Å from the electrode's outer plane at interface 2. So the values are of the defect together with that rearrangement. The values in LAK are of another structure than r²SCAN's lowest. In LAK Hf279 has left its site, 2.7 Å from the electrode's outer plane at interface 2, for a place 2.9 Å away and 2.3 Å from the electrode's outer plane at interface 2. Hf275 also moved by over 1.7 Å. So the values are of the defect together with that rearrangement. The functionals give it different charges, as the electrode's gain shows, and so different shifts. The barrier's shift is this form's, and not the defect's in general. In r²SCAN another form is 0.03 eV higher, and at this cell's density shifts it by +0.24 eV instead of −0.10. The clean oxide has filled states of its own in its gap, 0.6 eV under the Fermi level in r²SCAN.", "HSE06": 6.0, "LAK": 6.33, "r²SCAN": 6.33}, {"member": "2.2 Å from the electrode's outer plane at interface 2, where O269 had four Hf and one Ti", "note": "The clean oxide has filled states of its own in its gap, 0.6 eV under the Fermi level in r²SCAN.", "HSE06": 5.76, "LAK": 6.05, "r²SCAN": 6.11, "PBEsol": 5.73}], "agreement": {"margin": 0.05, "all methods": {"on_each_member's_sign": {"agree": 8, "disagree": 0}, "on_each_pair's_order": {"agree": 26, "disagree": 0, "too_close_to_tell": 2}}, "LAK against HSE06": {"on_each_member's_sign": {"agree": 8, "disagree": 0}, "on_each_pair's_order": {"agree": 26, "disagree": 0, "too_close_to_tell": 2}, "mean_difference": 0.191, "mean_absolute_difference_as_percent_of_the_mean_size": 3.2, "mean_absolute_difference_in_changes_between_members_as_percent_of_their_mean_size": 23.8}, "r²SCAN against HSE06": {"on_each_member's_sign": {"agree": 8, "disagree": 0}, "on_each_pair's_order": {"agree": 26, "disagree": 0, "too_close_to_tell": 2}, "mean_difference": 0.28, "mean_absolute_difference_as_percent_of_the_mean_size": 4.5, "mean_absolute_difference_in_changes_between_members_as_percent_of_their_mean_size": 11.5}, "PBEsol against HSE06": {"on_each_member's_sign": {"agree": 2, "disagree": 0}, "on_each_pair's_order": {"agree": 1, "disagree": 0}, "mean_difference": -0.05, "mean_absolute_difference_as_percent_of_the_mean_size": 0.9, "mean_absolute_difference_in_changes_between_members_as_percent_of_their_mean_size": 19.0}}}, {"quantity": "the shift of the electron barrier at the nearer interface, in eV", "methods_and_checks": ["Plane-wave PAW DFT, with waves that fade out about a cutoff of 510 eV and end at 561, a shifted 2×2×1 k-mesh and 0.2 eV of Gaussian smearing, extrapolated to none. The meta-GGA r²SCAN relaxed all the atoms, and so did the screened hybrid HSE06 for a defect that was put over 3.5 Å into the oxide. The other values, with the meta-GGA LAK's and the GGA PBEsol's, are single points on r²SCAN's structures. Each functional's last run had a search for lower electronic states, and a free spin unless a note says otherwise. A hybrid gives the oxide the widest gap of these, and is the least suited to the metal. Against 10 measured barriers for electrons, in stacks with stoichiometric interfaces, HSE06 was 1.34 eV off on average (42% of their size), mostly too low. That failed our check, as it did no better between like cases than predicting no change. Against 8 measured barriers for electrons, in stacks with oxidised interfaces, HSE06 was 0.80 eV off on average (25% of their size), mostly too low. That failed our check, as it did no better between like cases than predicting no change. A defect's shift of the barrier had the measured sign in 9 of 9 cases in HSE06, as a median over sites, though 7 of those medians were under 0.1 eV. No formation energy or size of a shift was checked. The cell is neutral, so any charge on the defect comes from the electrodes, whose Fermi level sets it. Every value is for this cell's 9.4 × 10¹³ defects per cm², with no correction to a lone defect. Inside the oxide that density favours smaller charges, lowers a positive defect's levels and raises a negative one's. No value has vibrations or temperature. The electrode has drawn O outwards, so that the oxide's outer layers are rebuilt and have O vacancies of their own. "], "members": [{"member": "2.0 Å from the electrode's outer plane at interface 1, where O126 had three Hf and one Ti", "note": "The clean oxide has filled states of its own in its gap, 0.6 eV under the Fermi level in r²SCAN.", "HSE06": -0.08, "LAK": -0.07, "r²SCAN": -0.08, "PBEsol": -0.08}, {"member": "4.3 Å from the electrode's outer plane at interface 1, in the monoclinic HfO₂, where O148 had three Hf", "note": "The barrier's shift is this form's, and not the defect's in general. In r²SCAN another form, in which no atom has left its site, is 0.28 eV higher, and at this cell's density shifts it by −0.04 eV instead of +0.22. The clean oxide has filled states of its own in its gap, 0.6 eV under the Fermi level in r²SCAN.", "HSE06": 0.27, "LAK": 0.25, "r²SCAN": 0.22}, {"member": "4.2 Å from the electrode's outer plane at interface 2, in the monoclinic HfO₂, where O271 had three Hf", "note": "In r²SCAN Hf275 has left its site, 3.3 Å from the electrode's outer plane at interface 2, in the monoclinic HfO₂, for a place 1.8 Å away and 2.3 Å from the electrode's outer plane at interface 2. So the values are of the defect together with that rearrangement. The values in LAK are of another structure than r²SCAN's lowest. In LAK Hf279 has left its site, 2.7 Å from the electrode's outer plane at interface 2, for a place 2.9 Å away and 2.3 Å from the electrode's outer plane at interface 2. Hf275 also moved by over 1.7 Å. So the values are of the defect together with that rearrangement. The functionals give it different charges, as the electrode's gain shows, and so different shifts. The barrier's shift is this form's, and not the defect's in general. In r²SCAN another form is 0.03 eV higher, and at this cell's density shifts it by +0.24 eV instead of −0.10. The clean oxide has filled states of its own in its gap, 0.6 eV under the Fermi level in r²SCAN.", "HSE06": -0.1, "LAK": 0.27, "r²SCAN": -0.1}, {"member": "2.2 Å from the electrode's outer plane at interface 2, where O269 had four Hf and one Ti", "note": "The clean oxide has filled states of its own in its gap, 0.6 eV under the Fermi level in r²SCAN.", "HSE06": 0.05, "LAK": 0.05, "r²SCAN": 0.05, "PBEsol": 0.05}], "agreement": {"margin": 0.02, "all methods": {"on_each_member's_sign": {"agree": 3, "disagree": 1}, "on_each_pair's_order": {"agree": 3, "disagree": 1, "too_close_to_tell": 2}}, "LAK against HSE06": {"on_each_member's_sign": {"agree": 3, "disagree": 1}, "on_each_pair's_order": {"agree": 3, "disagree": 1, "too_close_to_tell": 2}, "mean_difference": 0.09, "mean_absolute_difference_as_percent_of_the_mean_size": 80.0, "mean_absolute_difference_in_changes_between_members_as_percent_of_their_mean_size": 95.2}, "r²SCAN against HSE06": {"on_each_member's_sign": {"agree": 4, "disagree": 0}, "on_each_pair's_order": {"agree": 5, "disagree": 0, "too_close_to_tell": 1}, "mean_difference": -0.0125, "mean_absolute_difference_as_percent_of_the_mean_size": 10.0, "mean_absolute_difference_in_changes_between_members_as_percent_of_their_mean_size": 12.1}, "PBEsol against HSE06": {"on_each_member's_sign": {"agree": 2, "disagree": 0}, "on_each_pair's_order": {"agree": 1, "disagree": 0}, "mean_difference": 0.0, "mean_absolute_difference_as_percent_of_the_mean_size": 0.0, "mean_absolute_difference_in_changes_between_members_as_percent_of_their_mean_size": 0.0}}}]}